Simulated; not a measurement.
{"formula": "Nb2Ru3Si2", "space_group": "R3m", "property": "Seebeck coefficient against doping and temperature", "of": {"carriers": "holes"}, "method": {"name": "Boltzmann equation at a constant relaxation time, on r²SCAN's bands with spin–orbit coupling", "program": "The DFT code and BoltzTraP2 26.3.1", "known_error": "In our tests on 18 doped crystals with gaps under 1 eV in r²SCAN, it missed 76 measured coefficients by 24 μV/K in the median, and nine in ten by under 100."}, "notes": ["In an intermetallic compound of a transition metal, HSE06 can make the gap far too wide.", "The undoped values hang on the gap, and the coefficient above all on the assumption that electrons and holes have the same relaxation time.", "Each mass is that of one parabolic band with as many holes and the same conductivity or Seebeck coefficient. Those are of the holes alone, and count the undoped crystal's own among them.", "The values without an axis are for grains of all orientations side by side.", "While one sign of carrier conducts, the coefficient depends on how the relaxation time changes with energy, and not on its length. The second set of values has scattering in proportion to the density of states, which in doped crystals missed measurements by more, nearly always falling short, and sometimes had the wrong sign.", "Doping only moves the Fermi level in the static crystal's bands, which is crude at 10²¹ per cm³. Phonon drag and polarons are left out, and whether the crystal can be so doped or so heated isn't calculated.", "The remaining notes are on the crystal's structure and ground state.", "In an intermetallic compound, boride, carbide or silicide of a transition metal, the gap in r²SCAN can be too wide as well as too narrow."], "caution": "Some of these results are doubtful; see the notes after them.", "structure": {"cell": {"a": 4.24, "c": 20.675}, "sites": [["Nb", "3a", 0, 0, 0], ["Nb", "3a", 0, 0, 0.4889], ["Ru", "3a", 0, 0, 0.1217], ["Ru", "3a", 0, 0, 0.6185], ["Ru", "3a", 0, 0, 0.871], ["Si", "3a", 0, 0, 0.2504], ["Si", "3a", 0, 0, 0.7412]], "relaxed_in": "r²SCAN", "starting_structure": "a calculated one from the Open Quantum Materials Database"}, "values": {"net_doping_per_cm3": [1e+18, 1e+19, 1e+20, 1e+21], "seebeck_coefficient_microvolt_per_K": {"300 K": [333, 326, 162, 92], "600 K": [-93, 63, 277, 154], "900 K": [-83, -58, 175, 197]}, "seebeck_coefficient_with_scattering_by_density_of_states_microvolt_per_K": {"300 K": [127, 239, 88, 7], "600 K": [-219, -167, 124, 39], "900 K": [-178, -179, -111, 61]}, "seebeck_coefficient_by_axis_microvolt_per_K": {"a": {"300 K": [388, 324, 158, 81], "600 K": [-27, 131, 270, 146], "900 K": [-38, -10, 208, 192]}, "c": {"300 K": [-75, 354, 210, 138], "600 K": [-241, -147, 323, 191], "900 K": [-172, -159, 64, 218]}}, "conductivity_over_relaxation_time_1e18_per_ohm_m_s": {"300 K": [0.053, 0.41, 3.9, 31], "600 K": [1.0, 0.93, 3.4, 28], "900 K": [4.0, 3.8, 4.1, 24]}, "conductivity_over_relaxation_time_by_axis_1e18_per_ohm_m_s": {"a": {"300 K": [0.07, 0.57, 5.4, 38], "600 K": [1.0, 1.1, 4.4, 34], "900 K": [4.0, 3.9, 4.8, 29]}, "c": {"300 K": [0.019, 0.084, 0.89, 17], "600 K": [0.92, 0.68, 1.4, 16], "900 K": [4.0, 3.7, 2.8, 14]}}, "undoped_seebeck_coefficient_microvolt_per_K": {"300 K": -186, "600 K": -108, "900 K": -85}, "undoped_seebeck_coefficient_with_scattering_by_density_of_states_microvolt_per_K": {"300 K": -321, "600 K": -222, "900 K": -178}, "undoped_seebeck_coefficient_by_axis_microvolt_per_K": {"a": {"300 K": -72, "600 K": -45, "900 K": -41}, "c": {"300 K": -455, "600 K": -247, "900 K": -174}}, "undoped_conductivity_over_relaxation_time_1e18_per_ohm_m_s": {"300 K": 0.042, "600 K": 1.0, "900 K": 4.0}, "undoped_conductivity_over_relaxation_time_by_axis_1e18_per_ohm_m_s": {"a": {"300 K": 0.044, "600 K": 1.0, "900 K": 4.0}, "c": {"300 K": 0.037, "600 K": 0.96, "900 K": 4.0}}, "undoped_carriers_of_each_sign_per_cm3": {"300 K": 3.1e+17, "600 K": 8.5e+18, "900 K": 3.8e+19}, "fermi_level_below_the_valence_band_top_eV": {"300 K": [-0.08, -0.02, 0.06, 0.2], "600 K": [-0.13, -0.11, 0.0, 0.16], "900 K": [-0.17, -0.16, -0.08, 0.11]}, "conductivity_mass_in_electron_masses": {"300 K": [0.69, 0.69, 0.73, 0.91], "600 K": [0.83, 0.83, 0.85, 1.0], "900 K": [1.0, 1.0, 1.0, 1.2]}, "seebeck_mass_in_electron_masses": {"300 K": [1.3, 1.3, 1.5, 3.2], "600 K": [2.0, 2.1, 2.2, 3.2], "900 K": [2.8, 2.8, 2.8, 3.2]}, "highest_power_factor_over_relaxation_time_1e10_W_per_m_K2_s": {"300 K": 26, "600 K": 67, "900 K": 95}, "doping_at_that_power_factor_per_cm3": {"300 K": 1e+21, "600 K": 1e+21, "900 K": 1e+21}, "seebeck_coefficient_at_that_power_factor_microvolt_per_K": {"300 K": 92, "600 K": 154, "900 K": 197}, "with_a_coefficient_of_at_least_100_microvolt_per_K": {"highest_power_factor_over_relaxation_time_1e10_W_per_m_K2_s": {"300 K": 17}, "doping_at_that_power_factor_per_cm3": {"300 K": 5e+20}, "seebeck_coefficient_at_that_power_factor_microvolt_per_K": {"300 K": 100}}, "gap_of_these_bands_eV": 0.21}, "ground_state": {"method": "r²SCAN", "program": "dft", "energy_above_hull_meV_per_atom": 45, "magnetic_order": "none"}, "notes_on_the_results": {"notes": ["The undoped crystal's own electrons and holes change the coefficient by 10 μV/K or more up to 10¹⁸ per cm³ at 300 K, up to 10²⁰ at 600 K and up to 10²⁰ at 900 K, and the second set's often at heavier doping and lower temperature too. Those values, of which some even have their sign reversed, hang on the gap, and on giving electrons and holes the same relaxation time. HSE06 gives these bands a gap of 0.65 eV.", "The bands have a gap of 0.21 eV, against a gap of 0.24 eV without spin–orbit coupling.", "Within 0.3 eV of their top, the valence bands have maxima at Γ (one valley), at Γ (one valley, 0.05 eV lower), at Γ (one valley, 0.14 eV lower), at a point near k = (0.2, 0.4, 1) (6 valleys, in one spin–orbit branch, 0.18 eV lower) and further off at other points. Here k is in the reciprocal axes of the conventional cell. Valleys with a barrier of under 15 meV between them count as one. Where the coupling parts the spins, a valley that is named for a point may lie beside it. Where two bands cross, the interpolation can make the crossing look like a valley.", "The sums count the calculated bands' states within 1.2 eV of the band edges, with BoltzTraP2's limit on the Fermi function's argument (fd._FD_XMAX) set to 60. For the second set, our script finds the mean squared velocity at each energy in bins of 0.005 meV, on up to eight randomly shifted k-meshes.", "BoltzTraP2 interpolated the bands from 253 k-points that symmetry leaves distinct, and misses further points near the edges by about 2 meV. As a check, the sums were repeated with those further points in the interpolation, and on a coarser mesh of the interpolated bands, each time with other random shifts. That changes the given tables of Seebeck coefficients and conductivities by 3% or less, with a coefficient's size taken as at least 86 μV/K and at most 500.", "The highest power factor is sought among the dopings of 10¹⁷ to 10²¹ per cm³ that give the coefficient the carriers' own sign, and leave the Fermi level within 0.5 eV of the gap. At 300, 600 and 900 K it is still rising at one of those limits. At 300 K its coefficient is under 100 μV/K in size, so the carriers' own conduction of heat would leave a poor thermoelectric."]}, "run_times": {"this_property": ["r²SCAN+SOC single point with band energies, 3 runs (7 atoms, 196 k-points): from 9 s (bands at 48 k-points) to 57 s (bands at 113 k-points) on 16 vCPUs, summing to 76 s.", "BoltzTraP2, band interpolation and Boltzmann transport, 3 runs (7 atoms, 16 bands): from 39 s (293 irreducible k-points) to 1.7 min (253 irreducible k-points) on 4 vCPUs (Intel Xeon), summing to 3.1 min.", "BoltzTraP2, band interpolation and search for valleys (7 atoms, 16 bands, 253 irreducible k-points): 4 s on 4 vCPUs (AMD EPYC).", "Together these used 33 vCPU-minutes."]}}